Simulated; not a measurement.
{"formula": "VCoNiZn", "space_group": "P4mm", "property": "relaxed structure and formation energy", "method": {"name": "r²SCAN", "program": "dft", "known_error": "On magnetic metals in our tests, it missed measured formation enthalpies by 0.08 eV per atom and volumes by 2% on average. Its competing phases and elements may have used any of our builds. Put on one zero, their energies agreed within 0.13 meV per atom in nine of ten, but about one magnetic run in fifty ended in another state."}, "notes": ["A learned potential took the relaxation's first steps, and DFT finished it. No distortion of lower symmetry was looked for, except any that an order of spins or orbitals brings, so the crystal may be unstable against one.", "The hull is built from a list of measured and predicted phases of these elements, in the same method. Most of those were relaxed by a learned potential and then loosely by DFT, which in a few left the potential's cell as it was.", "In our tests the cohesive energies of 22 transition metals missed by 0.4 eV per atom on average, and a compound carries its elements' errors in proportion.", "The states at the Fermi level are averaged over about 0.1 eV.", "Our list of phases has no other structure of this formula, so none was compared.", "r²SCAN puts the magnetic metals Cr, Fe and Co too low in energy beside many of their compounds, so one that has been made can seem unstable, most of all where that element is among its competing phases. In our tests, the formation energies of CoSb, Co₂P, Zr₂Co, HfCo₂, FeGe, FeSi and Cr₃Si lay about 0.1 to 0.2 eV per atom above measured ones, but those of Pt's alloys with Cr or Fe (CrPt₃, FePt, FePt₃ and Fe₃Pt) lay about as far below.", "r²SCAN can give a metal moments that are too large, or that the real one lacks, and can choose the wrong order."], "caution": "Some of these results are doubtful; see the notes after them.", "structure": {"cell": {"a": 2.883, "c": 5.701}, "sites": [["V", "1a", 0, 0, 0], ["Co", "1b", 0.5, 0.5, 0.2346], ["Ni", "1b", 0.5, 0.5, 0.7523], ["Zn", "1a", 0, 0, 0.4955]], "relaxed_in": "r²SCAN", "before_relaxation": {"source": "a calculated one from the Alexandria database", "space_group": "P4mm", "cell": {"a": 2.659, "c": 6.788}, "sites": [["V", "1a", 0, 0, 0], ["Co", "1b", 0.5, 0.5, 0.2321], ["Ni", "1b", 0.5, 0.5, 0.7418], ["Zn", "1a", 0, 0, 0.4858]]}}, "values": {"formation_energy_eV_per_atom": -0.15, "energy_above_hull_meV_per_atom": 54, "cohesive_energy_eV_per_atom": 4.03, "band_gap_eV": 0.0, "states_at_fermi_level_per_eV_per_atom": 0.67, "unenhanced_sommerfeld_coefficient_mJ_per_K2_per_mol_of_atoms": 1.58, "density_g_per_cm3": 8.2, "volume_Å3_per_atom": 11.85, "magnetic_order": "ferromagnetic", "kind_of_order_is_decided_in_this_method": true, "net_moment_μB_per_formula_unit": 2.1, "dimensions_of_bonding": 3, "is_polar": true, "nearest_neighbours_Å": {"V–Co": 2.44, "V–Ni": 2.48, "Ni–Zn": 2.51}, "neighbours": {"V": "4 Co at 2.44 Å, 4 Ni at 2.48 Å, 2 Zn at 2.83 and 2.88 Å and 4 V at 2.88 Å", "Co": "4 V at 2.44 Å, 4 Zn at 2.52 Å, 2 Ni at 2.75 and 2.95 Å and 4 Co at 2.88 Å", "Ni": "4 V at 2.48 Å, 4 Zn at 2.51 Å, 2 Co at 2.75 and 2.95 Å and 4 Ni at 2.88 Å", "Zn": "4 Ni at 2.51 Å, 4 Co at 2.52 Å, 2 V at 2.83 and 2.88 Å and 4 Zn at 2.88 Å"}, "lowest_mixture_of_other_formulas": [{"formula": "VCo", "space_group": "Pm-3m", "share_of_atoms": 0.5, "formation_energy_eV_per_atom": -0.155, "structure_is_from": "the Materials Project"}, {"formula": "NiZn", "space_group": "P4/mmm", "share_of_atoms": 0.5, "formation_energy_eV_per_atom": -0.254, "structure_is_from": "the Materials Project"}], "energy_above_that_mixture_meV_per_atom": 54}, "notes_on_the_results": {"notes": ["In a separate calculation of its elastic constants at 0 K, a strain lowered the structure's energy, so it came out mechanically unstable. These values are for it undistorted.", "The crystal's relaxation moved far from the starting structure.", "The formation energy is relative to bcc V, ferromagnetic fcc Co (lower in r²SCAN than its usual form), ferromagnetic fcc Ni and hcp Zn."]}, "run_times": {"relaxation_and_ground_state": ["The learned potential PET-OMat, first guess at the structure, which DFT may not use (4 atoms): 8 s on 4 vCPUs (AMD EPYC).", "r²SCAN single point, 17 runs: from 7 s (4 atoms, 196 k-points, spin-polarised) to 40 s (16 atoms, 196 k-points, spin-polarised, light settings) on 4 vCPUs (AMD EPYC), summing to 4.6 min.", "r²SCAN single point, 4 runs (spin-polarised): from 15 s (8 atoms, 400 k-points, light settings) to 56 s (16 atoms, 1,176 k-points) on 16 vCPUs (AMD EPYC), summing to 1.9 min.", "r²SCAN relaxation (4 atoms, 768 k-points, spin-polarised, 8 steps): 31 s on 4 vCPUs (AMD EPYC).", "r²SCAN relaxation, 7 runs (spin-polarised): from 10 s (8 atoms, 400 k-points, 2 steps) to 67 s (4 atoms, 4,410 k-points, 13 steps) on 16 vCPUs (AMD EPYC), summing to 3.5 min.", "r²SCAN single point, 4 runs (8 atoms, spin-polarised, light settings): from 57 s (384 k-points) to 89 s (400 k-points) on 4 vCPUs (AMD EPYC), summing to 5.2 min.", "r²SCAN single point, 5 runs (spin-polarised): from 36 s (16 atoms, 192 k-points, light settings) to 2.9 min (16 atoms, 486 k-points) on 16 vCPUs (AMD EPYC), summing to 6.8 min.", "r²SCAN relaxation, 3 runs (spin-polarised): from 99 s (16 atoms, 196 k-points, 2 steps) to 14 min (16 atoms, 196 k-points, 14 steps) on 16 vCPUs (AMD EPYC), summing to 19 min.", "r²SCAN single point with band energies (4 atoms, 4,410 k-points, bands at 369 k-points, spin-polarised): 19 s on 16 vCPUs (AMD EPYC).", "Together these used 9.2 vCPU-hours."]}}